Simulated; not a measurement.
{"material": "Au₂Ga on GaP(001)", "family": "metallic compounds on III–V and II–VI semiconductors", "design": {"semiconductor": "GaP", "face": "(001)", "contact": "Au2Ga"}, "name": "Au₂Ga on GaP(001)", "semiconductor": "GaP", "semiconductor_face": "(001)", "contact": "Au2Ga", "contact_structure": "relaxed from COD 1510410", "contact_space_group": "Cmc2_1", "spin": "none, so any magnetic order is left out", "terminating_element": null, "segregated_element": null, "method": "Periodic cells of alternating semiconductor and contact, each with two interfaces and its own orientation of the contact, which takes the strain. The learned potential PET-MAD chose each cell's endings and arrangement. Our DFT code then relaxed all but the semiconductor's middle in r²SCAN (PAW, 480 eV). A barrier joins r²SCAN's Fermi level to the bulk's HSE06 band edges through the electrostatic potential in that middle, with spin–orbit coupling in the valence edge. It and the interface energy are means of the cell's two interfaces. The interface energy is against the bulk semiconductor and the strained contact, whose strain energy is the learned potential's, at the chemical potentials given, which are in the middle of any range that is left free, and against the pure element for any added atoms. That with no reservoir has each cell at the potentials that favour it least, of those that the two crystals allow. A relaxation has settled once its forces are under 0.12 eV/Å and the next step promises under 0.03 eV, or once they are under 0.35 eV/Å and two steps have gained under 0.03 eV.", "check_against_measurements": {"summary": "This method failed its comparison with measurements on such contacts. Against 47 published barriers of cleanly laid contacts on III–V crystals, nearly all pure metals and two on an antimony-covered face, it was 0.30 eV off (root mean square), and 0.19 eV too low on average. The difference between two contacts on one crystal was 0.22 eV off, which is worse than the 0.17 eV of predicting none, though the difference between two semiconductors under one metal did beat that. These compounds, the ordered alloys and interface energies are unchecked. So these values are this method's, and aren't known to be a real contact's.", "properties": {}}, "notes": ["every interface is clean and at 0 K; the search lets the outer 3 to 4 Å of each crystal mix, which for a reactive metal can take up most or all of the contact, as that may be only 11 Å thick", "the search is short and can miss the lowest arrangement, and the barriers have no image lowering or band bending", "the k-mesh is shifted to leave out the zone's centre, so states at a band's very edge aren't sampled; a negative barrier means that the Fermi level lies in the band, and its size is rough", "VASP supplied the band edges' small steps from the k-mesh to the true extrema, and the spin–orbit shift"], "caution": "Some of these results are doubtful; see the notes after them.", "electron_barrier_eV": 1.38, "hole_barrier_eV": 0.86, "hse06_band_gap_eV": 2.23, "interface_energy_J_per_m2": 0.52, "interface_energy_with_no_reservoir_J_per_m2": 0.63, "values_are": "means over the cells", "cells_without_a_result": 0, "barrier_standard_error_eV": 0.08, "barrier_standard_error_is": "from the 0.14 eV by which such a contact's cells usually scatter", "chemical_potentials_against_the_elements_eV": {"Ga": -0.21, "P": -0.85, "Au": -0.1}, "cells": [{"contact_face": "(010)", "contact_strains_percent": [2.4, 0.4], "area_angstrom2": 118.8, "formula": "Au81Ga112P64", "electron_barrier_eV": 1.39, "hole_barrier_eV": 0.85, "interface_energy_J_per_m2": 0.52, "k_mesh": [4, 2, 1], "largest_force_eV_per_angstrom": 0.055, "relaxation_settled": true, "thickest_mixed_layer_angstrom": 0.0, "contact_atoms": 121, "contact_atoms_over_3.6_angstrom_from_the_semiconductors": 91, "structure_from_the_learned_potential": {"lattice_angstrom": [[7.707, 0.0, 0.0], [0.0, 15.415, 0.0], [1.825, -0.765, 42.082]], "species": ["Au", "Au", "Ga", "Au", "Ga", "Ga", "Ga", "Ga", "Au", "Au", "Au", "Au", "Au", "Au", "Au", "Au", "Au", "Ga", "Ga", "Ga", "Ga", "Ga", "Ga", "Ga", "Ga", "P", "P", "P", "P", "P", "P", "P", "P", "Ga", "Ga", "Ga", "Ga", "Ga", "Ga", "Ga", "Ga", "P", "P", "P", "P", "P", "P", "P", "P", "Ga", "Ga", "Ga", "Ga", "Ga", "Ga", "Ga", "Ga", "P", "P", "P", "P", "P", "P", "P", "P", "Ga", "Ga", "Ga", "Ga", "Ga", "Ga", "Ga", "Ga", "P", "P", "P", "P", "P", "P", "P", "P", "Ga", "Ga", "Ga", "Ga", "Ga", "Ga", "Ga", "Ga", "P", "P", "P", "P", "P", "P", "P", "P", "Ga", "Ga", "Ga", "Ga", "Ga", "Ga", "Ga", "Ga", "P", "P", "P", "P", "P", "P", "P", "P", "Ga", "Ga", "Ga", "Ga", "Ga", "Ga", "Ga", "Ga", "P", "P", "P", "P", "P", "P", "P", "P", "Ga", "Ga", "Ga", "Ga", "Ga", "Ga", "Ga", "Ga", "P", "P", "P", "P", "P", "P", "P", "P", "Ga", "Ga", "Ga", "Ga", "Ga", "Ga", "Ga", "Ga", "Au", "Au", "Au", "Au", "Au", "Au", "Au", "Au", "Ga", "Ga", "Ga", "Ga", "Au", "Ga", "Au", "Au", "Au", "Au", "Au", "Au", "Au", "Au", "Au", "Au", "Ga", "Ga", "Ga", "Ga", "Ga", "Ga", "Ga", "Ga", "Ga", "Ga", "Au", "Au", "Au", "Au", "Au", "Au", "Au", "Au", "Au", "Au", "Au", "Au", "Au", "Au", "Au", "Ga", "Ga", "Ga", "Ga", "Ga", "Au", "Au", "Au", "Au", "Au", "Au", "Au", "Au", "Au", "Au", "Ga", "Ga", "Ga", "Ga", "Ga", "Au", "Au", "Au", "Au", "Au", "Au", "Au", "Au", "Au", "Au", "Au", "Au", "Au", "Au", "Au", "Ga", "Ga", "Ga", "Ga", "Ga", "Ga", "Ga", "Ga", "Ga", "Ga", "Au", "Au", "Au", "Au", "Au", "Au", "Au", "Au", "Au", "Au"], "cartesian_positions_angstrom": [[5.247, 2.119, -14.837], [3.906, 5.996, -14.626], [7.67, 15.729, -14.824], [0.009, 13.106, -14.364], [3.804, 9.558, -14.058], [0.098, 5.95, -13.917], [2.832, 2.015, -13.857], [3.721, 13.406, -14.037], [7.762, 9.792, -13.888], [5.681, 15.025, -13.323], [5.593, 11.539, -13.271], [1.918, 15.11, -13.245], [5.788, 7.754, -13.361], [1.964, 7.749, -13.3], [2.106, 11.539, -13.281], [5.81, 4.358, -13.245], [1.966, 4.31, -13.185], [7.59, 15.401, -11.669], [0.033, 11.555, -11.719], [7.644, 7.748, -11.59], [3.879, 7.674, -11.636], [7.684, 3.92, -11.625], [3.949, 3.853, -11.631], [3.878, 11.534, -11.451], [3.881, 15.345, -11.579], [7.699, 1.936, -10.313], [-0.02, 13.473, -10.272], [7.705, 9.67, -10.228], [3.876, 1.908, -10.27], [3.861, 9.57, -10.18], [0.007, 5.814, -10.188], [3.868, 5.771, -10.219], [3.836, 13.475, -10.134], [1.925, 1.93, -8.917], [5.797, 1.93, -8.889], [1.917, 9.624, -8.843], [1.877, 13.481, -8.845], [5.8, 13.477, -8.841], [5.794, 9.632, -8.833], [1.938, 5.798, -8.848], [5.788, 5.794, -8.838], [1.912, 0.016, -7.518], [5.793, 15.424, -7.507], [1.926, 3.844, -7.522], [1.915, 11.555, -7.488], [5.785, 3.846, -7.505], [5.782, 11.558, -7.478], [1.929, 7.708, -7.476], [5.786, 7.71, -7.474], [3.848, 11.565, -6.129], [3.852, 0.004, -6.146], [3.853, 3.85, -6.141], [3.857, 7.712, -6.122], [-0.002, 11.56, -6.121], [0.002, 0.007, -6.13], [0.005, 3.851, -6.138], [0.003, 7.707, -6.12], [3.854, 13.488, -4.769], [3.854, 1.927, -4.769], [3.854, 5.781, -4.769], [3.854, 9.634, -4.769], [0.0, 13.488, -4.769], [0.0, 1.927, -4.769], [0.0, 5.781, -4.769], [0.0, 9.634, -4.769], [5.781, 9.634, -3.406], [5.781, 13.488, -3.406], [5.781, 1.927, -3.406], [5.781, 5.781, -3.406], [1.927, 9.634, -3.406], [1.927, 13.488, -3.406], [1.927, 1.927, -3.406], [1.927, 5.781, -3.406], [5.781, 11.561, -2.044], [5.781, 0.0, -2.044], [5.781, 3.854, -2.044], [5.781, 7.708, -2.044], [1.927, 11.561, -2.044], [1.927, 0.0, -2.044], [1.927, 3.854, -2.044], [1.927, 7.708, -2.044], [0.0, 7.708, -0.681], [0.0, 11.561, -0.681], [0.0, 0.0, -0.681], [0.0, 3.854, -0.681], [3.854, 7.708, -0.681], [3.854, 11.561, -0.681], [3.854, 0.0, -0.681], [3.854, 3.854, -0.681], [0.0, 9.634, 0.681], [0.0, 13.488, 0.681], [0.0, 1.927, 0.681], [0.0, 5.781, 0.681], [3.854, 9.634, 0.681], [3.854, 13.488, 0.681], [3.854, 1.927, 0.681], [3.854, 5.781, 0.681], [1.927, 5.781, 2.044], [1.927, 9.634, 2.044], [1.927, 13.488, 2.044], [1.927, 1.927, 2.044], [5.781, 5.781, 2.044], [5.781, 9.634, 2.044], [5.781, 13.488, 2.044], [5.781, 1.927, 2.044], [1.927, 7.708, 3.406], [1.927, 11.561, 3.406], [1.927, 0.0, 3.406], [1.927, 3.854, 3.406], [5.781, 7.708, 3.406], [5.781, 11.561, 3.406], [5.781, 0.0, 3.406], [5.781, 3.854, 3.406], [3.854, 3.854, 4.769], [3.854, 7.708, 4.769], [3.854, 11.561, 4.769], [3.854, 0.0, 4.769], [7.708, 3.854, 4.769], [7.708, 7.708, 4.769], [7.708, 11.561, 4.769], [7.708, 0.0, 4.769], [3.861, 5.778, 6.143], [3.866, 9.633, 6.139], [3.871, 13.484, 6.134], [3.872, 1.93, 6.116], [7.684, 5.779, 6.136], [7.686, 9.633, 6.134], [7.692, 13.484, 6.138], [7.702, 1.931, 6.118], [1.919, 9.634, 7.461], [1.914, 5.774, 7.474], [1.931, 13.482, 7.463], [1.937, 1.936, 7.443], [5.788, 1.952, 7.494], [5.78, 13.479, 7.539], [5.776, 5.774, 7.541], [5.78, 9.629, 7.54], [1.897, 7.707, 8.816], [5.798, 0.032, 8.863], [1.926, 11.554, 8.813], [1.953, 15.426, 8.786], [1.926, 3.84, 8.817], [5.783, 7.702, 8.928], [5.773, 11.546, 8.949], [5.792, 3.843, 8.919], [3.859, 0.143, 10.203], [3.796, 7.718, 10.228], [0.048, 0.127, 10.186], [0.03, 7.725, 10.303], [7.745, 11.574, 10.266], [0.046, 3.72, 10.269], [3.806, 11.523, 10.278], [3.826, 3.773, 10.244], [3.421, 13.556, 11.737], [0.388, 9.64, 11.903], [3.313, 9.585, 11.877], [3.358, 5.763, 11.772], [0.213, 1.898, 11.973], [8.167, 13.592, 11.76], [0.536, 5.719, 11.782], [3.436, 1.928, 11.878], [5.781, 13.876, 12.401], [1.928, 11.663, 12.688], [5.691, 9.297, 12.591], [5.792, 5.806, 12.28], [1.972, -0.04, 13.264], [5.648, 2.432, 13.095], [2.02, 3.846, 13.311], [1.932, 7.614, 13.426], [6.787, 10.901, 14.332], [6.792, 0.274, 14.163], [5.142, 7.373, 14.228], [1.972, 10.218, 14.792], [0.894, 13.083, 14.75], [5.333, 13.357, 14.857], [6.261, 4.542, 14.453], [3.713, 1.676, 14.731], [1.07, 5.64, 14.874], [3.045, 14.428, 15.466], [7.528, 8.417, 14.845], [0.939, 2.01, 14.761], [4.345, 11.054, 15.293], [4.629, 5.738, 16.293], [5.616, 2.765, 16.379], [3.323, 8.27, 15.889], [1.892, 11.428, 17.158], [0.026, 14.704, 16.652], [0.343, 3.671, 16.643], [1.985, 0.955, 16.973], [7.018, 6.617, 16.768], [5.591, 9.337, 16.804], [4.036, 12.816, 17.441], [2.215, 6.218, 17.133], [3.193, 3.643, 16.705], [1.07, 8.878, 17.258], [7.072, 12.059, 16.986], [5.274, 0.206, 16.707], [4.855, 7.138, 18.731], [6.003, 4.417, 18.54], [3.458, 9.778, 18.754], [1.58, 13.655, 18.698], [-0.514, 1.496, 18.526], [0.843, 4.785, 19.07], [1.912, 1.513, 19.506], [7.265, 7.996, 19.221], [5.725, 11.162, 19.02], [3.965, 14.811, 19.247], [3.371, 4.606, 19.576], [4.354, 1.938, 18.843], [2.076, 7.271, 19.764], [0.539, 10.603, 19.437], [6.43, 13.976, 18.985], [5.401, 8.944, 20.912], [6.965, 5.794, 20.943], [3.906, 11.785, 20.78], [2.088, -0.505, 21.185], [0.24, 2.917, 20.923], [4.214, 6.516, 21.342], [5.426, 3.495, 21.013], [2.723, 9.453, 21.298], [1.309, 12.41, 21.128], [7.232, 0.196, 20.923], [1.945, 5.302, 22.081], [3.197, 2.365, 21.658], [0.423, 8.316, 21.854], [6.764, 11.318, 21.804], [5.171, 14.211, 21.578], [5.884, 7.058, 23.3], [7.295, 4.036, 23.444], [4.522, 10.152, 23.388], [3.041, 13.025, 23.184], [1.096, 1.152, 23.231], [2.948, 7.695, 23.574], [4.471, 4.449, 23.38], [1.598, 10.434, 23.485], [7.709, 13.703, 23.166], [5.819, 1.491, 22.839], [0.643, 6.4, 24.108], [2.1, 3.422, 23.973], [6.908, 9.425, 23.992], [5.477, 12.528, 23.923], [3.582, 0.187, 23.426], [4.479, 6.432, 25.418], [5.959, 3.329, 25.593], [2.961, 9.492, 25.694], [1.499, 12.544, 25.138], [7.129, 0.27, 24.913], [0.565, 4.41, 26.101], [1.918, 1.697, 26.054], [6.796, 7.619, 25.998], [5.201, 10.688, 26.143], [3.841, 13.641, 25.92], [2.067, 7.025, 26.248], [3.504, 4.045, 26.078], [0.423, 10.325, 26.088], [6.855, 13.333, 25.961], [4.679, 1.023, 25.578]]}, "structure_relaxed_in_r2scan": {"lattice_angstrom": [[7.707, 0.0, 0.0], [0.0, 15.415, 0.0], [1.806, -0.669, 42.099]], "species": ["Au", "Au", "Ga", "Au", "Ga", "Ga", "Ga", "Ga", "Au", "Au", "Au", "Au", "Au", "Au", "Au", "Au", "Au", "Ga", "Ga", "Ga", "Ga", "Ga", "Ga", "Ga", "Ga", "P", "P", "P", "P", "P", "P", "P", "P", "Ga", "Ga", "Ga", "Ga", "Ga", "Ga", "Ga", "Ga", "P", "P", "P", "P", "P", "P", "P", "P", "Ga", "Ga", "Ga", "Ga", "Ga", "Ga", "Ga", "Ga", "P", "P", "P", "P", "P", "P", "P", "P", "Ga", "Ga", "Ga", "Ga", "Ga", "Ga", "Ga", "Ga", "P", "P", "P", "P", "P", "P", "P", "P", "Ga", "Ga", "Ga", "Ga", "Ga", "Ga", "Ga", "Ga", "P", "P", "P", "P", "P", "P", "P", "P", "Ga", "Ga", "Ga", "Ga", "Ga", "Ga", "Ga", "Ga", "P", "P", "P", "P", "P", "P", "P", "P", "Ga", "Ga", "Ga", "Ga", "Ga", "Ga", "Ga", "Ga", "P", "P", "P", "P", "P", "P", "P", "P", "Ga", "Ga", "Ga", "Ga", "Ga", "Ga", "Ga", "Ga", "P", "P", "P", "P", "P", "P", "P", "P", "Ga", "Ga", "Ga", "Ga", "Ga", "Ga", "Ga", "Ga", "Au", "Au", "Au", "Au", "Au", "Au", "Au", "Au", "Ga", "Ga", "Ga", "Ga", "Au", "Ga", "Au", "Au", "Au", "Au", "Au", "Au", "Au", "Au", "Au", "Au", "Ga", "Ga", "Ga", "Ga", "Ga", "Ga", "Ga", "Ga", "Ga", "Ga", "Au", "Au", "Au", "Au", "Au", "Au", "Au", "Au", "Au", "Au", "Au", "Au", "Au", "Au", "Au", "Ga", "Ga", "Ga", "Ga", "Ga", "Au", "Au", "Au", "Au", "Au", "Au", "Au", "Au", "Au", "Au", "Ga", "Ga", "Ga", "Ga", "Ga", "Au", "Au", "Au", "Au", "Au", "Au", "Au", "Au", "Au", "Au", "Au", "Au", "Au", "Au", "Au", "Ga", "Ga", "Ga", "Ga", "Ga", "Ga", "Ga", "Ga", "Ga", "Ga", "Au", "Au", "Au", "Au", "Au", "Au", "Au", "Au", "Au", "Au"], "cartesian_positions_angstrom": [[5.283, 2.102, -14.8], [3.924, 5.945, -14.605], [7.642, 15.629, -14.792], [0.013, 13.046, -14.368], [3.82, 9.555, -14.052], [0.087, 5.892, -13.965], [2.732, 2.062, -13.911], [3.693, 13.365, -14.036], [7.782, 9.735, -13.963], [5.658, 14.99, -13.282], [5.638, 11.509, -13.246], [1.926, 15.114, -13.191], [5.79, 7.758, -13.348], [1.965, 7.717, -13.309], [2.084, 11.509, -13.244], [5.826, 4.341, -13.253], [1.999, 4.353, -13.155], [7.575, 15.414, -11.647], [0.03, 11.575, -11.688], [7.646, 7.746, -11.612], [3.887, 7.691, -11.632], [7.686, 3.924, -11.635], [3.977, 3.856, -11.64], [3.896, 11.56, -11.46], [3.877, 15.369, -11.547], [7.695, 1.953, -10.316], [-0.022, 13.485, -10.26], [7.704, 9.67, -10.248], [3.87, 1.929, -10.267], [3.851, 9.593, -10.197], [0.014, 5.82, -10.209], [3.876, 5.779, -10.235], [3.834, 13.485, -10.135], [1.917, 1.936, -8.923], [5.793, 1.937, -8.893], [1.913, 9.633, -8.856], [1.877, 13.49, -8.844], [5.794, 13.481, -8.84], [5.789, 9.633, -8.855], [1.944, 5.799, -8.865], [5.792, 5.797, -8.853], [1.913, 0.022, -7.514], [5.791, 15.429, -7.507], [1.927, 3.852, -7.523], [1.911, 11.56, -7.489], [5.784, 3.854, -7.508], [5.782, 11.555, -7.485], [1.928, 7.712, -7.486], [5.787, 7.714, -7.484], [3.847, 11.561, -6.134], [3.851, 0.004, -6.148], [3.852, 3.851, -6.145], [3.856, 7.712, -6.13], [-0.005, 11.557, -6.124], [-0.0, 0.007, -6.134], [0.005, 3.853, -6.143], [0.004, 7.706, -6.127], [3.854, 13.488, -4.769], [3.854, 1.927, -4.769], [3.854, 5.781, -4.769], [3.854, 9.634, -4.769], [0.0, 13.488, -4.769], [0.0, 1.927, -4.769], [0.0, 5.781, -4.769], [0.0, 9.634, -4.769], [5.781, 9.634, -3.406], [5.781, 13.488, -3.406], [5.781, 1.927, -3.406], [5.781, 5.781, -3.406], [1.927, 9.634, -3.406], [1.927, 13.488, -3.406], [1.927, 1.927, -3.406], [1.927, 5.781, -3.406], [5.781, 11.561, -2.044], [5.781, 0.0, -2.044], [5.781, 3.854, -2.044], [5.781, 7.708, -2.044], [1.927, 11.561, -2.044], [1.927, 0.0, -2.044], [1.927, 3.854, -2.044], [1.927, 7.708, -2.044], [0.0, 7.708, -0.681], [0.0, 11.561, -0.681], [0.0, 0.0, -0.681], [0.0, 3.854, -0.681], [3.854, 7.708, -0.681], [3.854, 11.561, -0.681], [3.854, 0.0, -0.681], [3.854, 3.854, -0.681], [0.0, 9.634, 0.681], [0.0, 13.488, 0.681], [0.0, 1.927, 0.681], [0.0, 5.781, 0.681], [3.854, 9.634, 0.681], [3.854, 13.488, 0.681], [3.854, 1.927, 0.681], [3.854, 5.781, 0.681], [1.927, 5.781, 2.044], [1.927, 9.634, 2.044], [1.927, 13.488, 2.044], [1.927, 1.927, 2.044], [5.781, 5.781, 2.044], [5.781, 9.634, 2.044], [5.781, 13.488, 2.044], [5.781, 1.927, 2.044], [1.927, 7.708, 3.406], [1.927, 11.561, 3.406], [1.927, 0.0, 3.406], [1.927, 3.854, 3.406], [5.781, 7.708, 3.406], [5.781, 11.561, 3.406], [5.781, 0.0, 3.406], [5.781, 3.854, 3.406], [3.854, 3.854, 4.769], [3.854, 7.708, 4.769], [3.854, 11.561, 4.769], [3.854, 0.0, 4.769], [7.708, 3.854, 4.769], [7.708, 7.708, 4.769], [7.708, 11.561, 4.769], [7.708, 0.0, 4.769], [3.862, 5.779, 6.142], [3.871, 9.636, 6.137], [3.867, 13.484, 6.134], [3.867, 1.935, 6.112], [7.692, 5.779, 6.145], [7.692, 9.638, 6.136], [7.688, 13.482, 6.136], [7.698, 1.935, 6.117], [1.927, 9.636, 7.464], [1.924, 5.774, 7.486], [1.925, 13.479, 7.46], [1.932, 1.945, 7.439], [5.78, 1.966, 7.489], [5.775, 13.477, 7.536], [5.773, 5.773, 7.545], [5.783, 9.639, 7.538], [1.919, 7.714, 8.826], [5.776, 0.039, 8.835], [1.928, 11.559, 8.823], [1.927, 15.427, 8.771], [1.935, 3.84, 8.832], [5.787, 7.713, 8.918], [5.775, 11.553, 8.957], [5.783, 3.849, 8.932], [3.834, 0.147, 10.157], [3.823, 7.771, 10.241], [0.014, 0.153, 10.157], [0.033, 7.733, 10.271], [7.75, 11.58, 10.271], [0.05, 3.726, 10.264], [3.805, 11.559, 10.287], [3.818, 3.722, 10.275], [3.353, 13.589, 11.714], [0.33, 9.621, 11.898], [3.264, 9.626, 11.874], [3.37, 5.793, 11.751], [0.191, 1.891, 11.961], [8.097, 13.624, 11.733], [0.541, 5.756, 11.759], [3.486, 1.863, 11.91], [5.72, 13.947, 12.349], [1.822, 11.687, 12.647], [5.635, 9.287, 12.62], [5.801, 5.801, 12.237], [1.916, -0.018, 13.271], [5.657, 2.489, 13.072], [2.003, 3.863, 13.19], [1.881, 7.621, 13.425], [6.812, 10.926, 14.307], [6.818, 0.321, 14.192], [5.204, 7.33, 14.254], [1.983, 10.246, 14.756], [0.965, 13.085, 14.766], [5.392, 13.386, 14.809], [6.183, 4.552, 14.497], [3.707, 1.806, 14.738], [1.017, 5.586, 14.827], [3.12, 14.547, 15.368], [7.511, 8.436, 14.934], [0.91, 2.14, 14.691], [4.382, 11.059, 15.253], [4.669, 5.71, 16.397], [5.629, 2.823, 16.504], [3.346, 8.274, 15.814], [1.929, 11.464, 17.164], [0.05, 14.682, 16.656], [0.374, 3.692, 16.672], [1.949, 0.994, 16.885], [7.06, 6.648, 16.888], [5.515, 9.391, 16.903], [4.031, 12.934, 17.316], [2.223, 6.237, 17.07], [3.188, 3.613, 16.848], [1.109, 8.932, 17.254], [7.077, 12.078, 16.977], [5.307, 0.253, 16.663], [4.801, 7.187, 18.76], [6.037, 4.459, 18.643], [3.321, 9.827, 18.84], [1.539, 13.587, 18.739], [-0.472, 1.458, 18.498], [0.899, 4.733, 19.123], [1.987, 1.516, 19.43], [7.246, 8.072, 19.23], [5.564, 11.254, 18.966], [3.943, 14.68, 19.284], [3.409, 4.484, 19.63], [4.46, 1.823, 18.906], [2.084, 7.247, 19.709], [0.38, 10.641, 19.439], [6.425, 13.971, 19.01], [5.391, 8.92, 20.961], [6.983, 5.853, 20.916], [3.886, 11.704, 20.927], [2.13, -0.492, 21.179], [0.284, 2.755, 20.935], [4.235, 6.428, 21.348], [5.498, 3.556, 21.171], [2.784, 9.32, 21.376], [1.318, 12.367, 21.18], [7.271, 0.118, 20.931], [1.914, 5.172, 22.024], [3.273, 2.279, 21.699], [0.444, 8.301, 21.844], [6.719, 11.297, 21.864], [5.218, 14.098, 21.609], [5.934, 7.02, 23.315], [7.233, 4.028, 23.383], [4.495, 10.095, 23.459], [3.046, 13.087, 23.247], [1.222, 1.023, 23.338], [2.981, 7.558, 23.49], [4.418, 4.455, 23.439], [1.588, 10.445, 23.449], [7.716, 13.677, 23.186], [5.987, 1.387, 22.871], [0.656, 6.357, 24.095], [2.039, 3.387, 24.006], [6.911, 9.418, 23.976], [5.466, 12.504, 23.999], [3.723, 0.192, 23.418], [4.478, 6.451, 25.458], [5.917, 3.348, 25.613], [2.955, 9.475, 25.65], [1.494, 12.534, 25.161], [7.224, 0.242, 25.04], [0.506, 4.442, 26.07], [1.998, 1.654, 26.091], [6.762, 7.65, 26.03], [5.158, 10.729, 26.173], [3.88, 13.606, 26.008], [2.061, 7.048, 26.19], [3.447, 4.1, 26.107], [0.394, 10.313, 26.077], [6.88, 13.313, 26.02], [4.742, 0.996, 25.609]]}}, {"contact_face": "(001)", "contact_strains_percent": [4.8, -5.7], "area_angstrom2": 118.8, "formula": "Au60Ga104P64", "electron_barrier_eV": 1.37, "hole_barrier_eV": 0.86, "interface_energy_J_per_m2": 0.49, "k_mesh": [4, 2, 1], "largest_force_eV_per_angstrom": 0.054, "relaxation_settled": true, "thickest_mixed_layer_angstrom": 0.0, "contact_atoms": 92, "contact_atoms_over_3.6_angstrom_from_the_semiconductors": 60, "structure_from_the_learned_potential": {"lattice_angstrom": [[7.707, 3.854, 0.0], [-7.707, 11.561, 0.0], [1.454, 2.99, 37.744]], "species": ["Au", "Au", "Au", "Au", "Au", "Au", "Ga", "Ga", "Ga", "Ga", "Ga", "Ga", "Ga", "Ga", "Au", "Au", "Au", "Au", "Au", "Au", "Au", "Au", "Ga", "Ga", "Ga", "Ga", "Ga", "Ga", "Ga", "Ga", "P", "P", "P", "P", "P", "P", "P", "P", "Ga", "Ga", "Ga", "Ga", "Ga", "Ga", "Ga", "Ga", "P", "P", "P", "P", "P", "P", "P", "P", "Ga", "Ga", "Ga", "Ga", "Ga", "Ga", "Ga", "Ga", "P", "P", "P", "P", "P", "P", "P", "P", "Ga", "Ga", "Ga", "Ga", "Ga", "Ga", "Ga", "Ga", "P", "P", "P", "P", "P", "P", "P", "P", "Ga", "Ga", "Ga", "Ga", "Ga", "Ga", "Ga", "Ga", "P", "P", "P", "P", "P", "P", "P", "P", "Ga", "Ga", "Ga", "Ga", "Ga", "Ga", "Ga", "Ga", "P", "P", "P", "P", "P", "P", "P", "P", "Ga", "Ga", "Ga", "Ga", "Ga", "Ga", "Ga", "Ga", "P", "P", "P", "P", "P", "P", "P", "P", "Ga", "Ga", "Ga", "Ga", "Ga", "Ga", "Ga", "Ga", "P", "P", "P", "P", "P", "P", "P", "P", "Ga", "Ga", "Ga", "Ga", "Ga", "Ga", "Ga", "Ga", "Au", "Au", "Au", "Au", "Au", "Au", "Au", "Ga", "Ga", "Ga", "Ga", "Ga", "Ga", "Ga", "Ga", "Au", "Au", "Au", "Au", "Au", "Au", "Au", "Au", "Au", "Au", "Au", "Au", "Au", "Au", "Au", "Ga", "Ga", "Ga", "Ga", "Ga", "Ga", "Ga", "Ga", "Au", "Au", "Au", "Au", "Au", "Au", "Au", "Au", "Au", "Au", "Au", "Au", "Au", "Au", "Au", "Au", "Ga", "Ga", "Ga", "Ga", "Ga", "Ga", "Ga", "Ga", "Au", "Au", "Au", "Au", "Au", "Au", "Au", "Au"], "cartesian_positions_angstrom": [[-2.157, 4.313, -16.131], [-5.636, 10.006, -15.948], [-3.85, 6.994, -15.374], [0.238, 0.654, -15.048], [3.749, 4.073, -15.218], [-0.052, 10.555, -15.091], [-2.673, 13.346, -15.058], [-0.033, 13.394, -14.343], [3.971, 6.596, -14.686], [-0.126, 5.923, -14.106], [-0.074, 3.132, -15.089], [2.068, 9.484, -14.05], [-3.624, 9.489, -14.11], [2.211, 1.839, -13.762], [-1.956, 11.456, -13.331], [-1.995, 7.582, -13.347], [5.831, 3.806, -13.328], [1.879, 11.886, -13.206], [1.845, 4.275, -13.18], [1.967, 7.173, -13.143], [-5.708, 10.965, -13.093], [-1.849, 3.948, -13.333], [3.932, 3.886, -11.685], [-0.101, 11.548, -11.61], [-0.125, 7.667, -11.634], [7.644, 3.839, -11.607], [-3.753, 11.535, -11.575], [-3.85, 7.742, -11.584], [4.023, 7.686, -11.617], [-0.076, 3.913, -11.532], [3.865, 1.949, -10.271], [-0.004, 9.608, -10.264], [-0.022, 13.474, -10.221], [3.871, 5.775, -10.231], [-3.836, 9.633, -10.168], [3.856, 9.627, -10.257], [0.006, 1.928, -10.248], [-0.022, 5.81, -10.154], [-1.94, 13.492, -8.858], [1.944, 1.928, -8.888], [1.922, 9.622, -8.89], [-5.788, 9.631, -8.856], [-1.908, 9.623, -8.838], [5.791, 5.774, -8.858], [1.944, 5.787, -8.852], [-1.955, 5.785, -8.824], [-5.784, 11.569, -7.506], [1.917, 11.548, -7.511], [-1.924, 11.561, -7.495], [1.939, 3.844, -7.508], [5.785, 3.851, -7.494], [1.934, 7.714, -7.503], [-1.931, 3.843, -7.484], [-1.934, 7.706, -7.467], [-0.002, 11.562, -6.132], [0.004, 15.419, -6.133], [3.86, 3.856, -6.134], [3.851, 7.705, -6.127], [-3.868, 7.71, -6.129], [-3.857, 11.561, -6.135], [0.009, 3.853, -6.137], [0.007, 7.705, -6.129], [0.0, 13.488, -4.769], [0.0, 1.927, -4.769], [3.854, 5.781, -4.769], [-3.854, 5.781, -4.769], [-3.854, 9.634, -4.769], [-3.854, 13.488, -4.769], [0.0, 5.781, -4.769], [0.0, 9.634, -4.769], [1.927, 9.634, -3.406], [-5.781, 9.634, -3.406], [-1.927, 13.488, -3.406], [5.781, 5.781, -3.406], [-1.927, 5.781, -3.406], [-1.927, 9.634, -3.406], [1.927, 1.927, -3.406], [1.927, 5.781, -3.406], [1.927, 11.561, -2.044], [-5.781, 11.561, -2.044], [5.781, 3.854, -2.044], [-1.927, 3.854, -2.044], [-1.927, 7.708, -2.044], [-1.927, 11.561, -2.044], [1.927, 3.854, -2.044], [1.927, 7.708, -2.044], [3.854, 7.708, -0.681], [-3.854, 7.708, -0.681], [0.0, 11.561, -0.681], [0.0, 15.415, -0.681], [0.0, 3.854, -0.681], [0.0, 7.708, -0.681], [-3.854, 11.561, -0.681], [3.854, 3.854, -0.681], [-3.854, 5.781, 0.681], [-3.854, 9.634, 0.681], [0.0, 13.488, 0.681], [0.0, 1.927, 0.681], [0.0, 5.781, 0.681], [0.0, 9.634, 0.681], [3.854, 1.927, 0.681], [3.854, 5.781, 0.681], [5.781, 5.781, 2.044], [-1.927, 5.781, 2.044], [1.927, 9.634, 2.044], [-5.781, 9.634, 2.044], [1.927, 1.927, 2.044], [1.927, 5.781, 2.044], [-1.927, 9.634, 2.044], [-1.927, 13.488, 2.044], [-1.927, 3.854, 3.406], [-1.927, 7.708, 3.406], [1.927, 11.561, 3.406], [-5.781, 11.561, 3.406], [1.927, 3.854, 3.406], [1.927, 7.708, 3.406], [-1.927, 11.561, 3.406], [5.781, 3.854, 3.406], [0.0, 15.415, 4.769], [0.0, 3.854, 4.769], [3.854, 7.708, 4.769], [-3.854, 7.708, 4.769], [-3.854, 11.561, 4.769], [3.854, 3.854, 4.769], [0.0, 7.708, 4.769], [0.0, 11.561, 4.769], [0.048, 1.921, 6.138], [0.054, 5.786, 6.1], [3.834, 9.642, 6.128], [-3.883, 9.638, 6.148], [3.85, 1.917, 6.155], [3.861, 5.776, 6.111], [-0.069, 9.632, 6.115], [0.006, 13.487, 6.156], [5.799, 5.766, 7.432], [1.85, 9.655, 7.451], [-1.875, 5.812, 7.403], [-1.928, 13.446, 7.514], [1.966, 5.778, 7.502], [-5.784, 9.652, 7.562], [-1.975, 9.62, 7.536], [1.944, 1.92, 7.579], [5.762, 3.856, 8.8], [-1.882, 3.879, 8.711], [1.897, 7.734, 8.82], [1.911, 11.537, 8.867], [1.931, 3.885, 8.926], [-1.958, 11.525, 8.937], [-5.765, 11.564, 9.012], [-1.927, 7.66, 8.86], [3.893, 8.188, 9.966], [-3.851, 7.096, 10.141], [7.624, 3.911, 10.258], [-0.064, 3.921, 10.226], [3.888, 3.967, 10.263], [-0.008, 7.67, 10.248], [-3.811, 11.514, 10.429], [-0.001, 11.5, 10.281], [4.397, 6.147, 11.541], [-0.696, 13.483, 11.76], [-3.849, 9.204, 11.794], [-0.32, 2.004, 11.878], [4.126, 2.11, 11.991], [-0.364, 5.796, 11.923], [0.553, 9.544, 11.817], [5.589, 4.185, 12.842], [2.063, 6.17, 12.599], [2.63, 10.914, 12.611], [-2.809, 4.868, 12.278], [-6.167, 9.561, 12.918], [-1.647, 9.463, 13.115], [1.842, 2.861, 12.964], [-4.101, 11.414, 13.168], [-2.607, 7.136, 13.682], [-6.694, 11.887, 13.812], [-0.955, 3.896, 13.91], [2.617, 8.512, 13.58], [-0.012, 11.481, 13.823], [4.158, 6.118, 14.41], [-1.654, 13.82, 14.553], [1.706, 4.715, 14.799], [0.106, 7.493, 14.299], [-2.457, 10.982, 15.132], [3.263, 1.778, 14.985], [-3.106, 4.948, 15.531], [-5.026, 7.276, 15.289], [-6.749, 9.567, 15.674], [-0.98, 1.506, 15.333], [-0.145, 3.76, 16.442], [-1.719, 7.107, 16.22], [-4.193, 9.518, 16.31], [1.42, 0.565, 16.448], [3.007, 6.831, 16.608], [0.504, 9.622, 15.68], [-1.489, 12.438, 17.213], [4.463, 3.957, 15.874], [0.611, 6.185, 17.089], [-1.418, 9.424, 17.418], [-3.939, 11.778, 17.595], [2.525, 3.248, 17.348], [5.113, 5.882, 17.742], [2.555, 9.184, 17.443], [0.715, 11.331, 17.897], [-1.001, 14.886, 17.33], [-1.841, 4.983, 18.029], [-3.626, 7.68, 18.074], [-6.053, 10.094, 18.507], [0.268, 1.953, 18.303], [2.609, 5.79, 19.237], [0.631, 8.114, 19.213], [-1.727, 11.389, 19.826], [4.639, 2.377, 19.191], [0.015, 5.529, 19.765], [-1.981, 8.735, 19.886], [-4.311, 11.062, 20.135], [2.163, 3.194, 19.949], [4.792, 7.262, 19.916], [2.259, 10.154, 19.869], [0.613, 12.511, 20.402], [6.273, 4.341, 19.71], [-0.32, 3.157, 20.808], [-2.986, 6.018, 20.475], [-4.395, 8.503, 20.968], [0.953, 0.45, 20.762], [2.681, 7.964, 21.432], [0.332, 10.131, 21.596], [-1.318, 13.838, 21.578], [4.183, 4.449, 21.338]]}, "structure_relaxed_in_r2scan": {"lattice_angstrom": [[7.707, 3.854, 0.0], [-7.707, 11.561, 0.0], [1.385, 3.225, 37.628]], "species": ["Au", "Au", "Au", "Au", "Au", "Au", "Ga", "Ga", "Ga", "Ga", "Ga", "Ga", "Ga", "Ga", "Au", "Au", "Au", "Au", "Au", "Au", "Au", "Au", "Ga", "Ga", "Ga", "Ga", "Ga", "Ga", "Ga", "Ga", "P", "P", "P", "P", "P", "P", "P", "P", "Ga", "Ga", "Ga", "Ga", "Ga", "Ga", "Ga", "Ga", "P", "P", "P", "P", "P", "P", "P", "P", "Ga", "Ga", "Ga", "Ga", "Ga", "Ga", "Ga", "Ga", "P", "P", "P", "P", "P", "P", "P", "P", "Ga", "Ga", "Ga", "Ga", "Ga", "Ga", "Ga", "Ga", "P", "P", "P", "P", "P", "P", "P", "P", "Ga", "Ga", "Ga", "Ga", "Ga", "Ga", "Ga", "Ga", "P", "P", "P", "P", "P", "P", "P", "P", "Ga", "Ga", "Ga", "Ga", "Ga", "Ga", "Ga", "Ga", "P", "P", "P", "P", "P", "P", "P", "P", "Ga", "Ga", "Ga", "Ga", "Ga", "Ga", "Ga", "Ga", "P", "P", "P", "P", "P", "P", "P", "P", "Ga", "Ga", "Ga", "Ga", "Ga", "Ga", "Ga", "Ga", "P", "P", "P", "P", "P", "P", "P", "P", "Ga", "Ga", "Ga", "Ga", "Ga", "Ga", "Ga", "Ga", "Au", "Au", "Au", "Au", "Au", "Au", "Au", "Ga", "Ga", "Ga", "Ga", "Ga", "Ga", "Ga", "Ga", "Au", "Au", "Au", "Au", "Au", "Au", "Au", "Au", "Au", "Au", "Au", "Au", "Au", "Au", "Au", "Ga", "Ga", "Ga", "Ga", "Ga", "Ga", "Ga", "Ga", "Au", "Au", "Au", "Au", "Au", "Au", "Au", "Au", "Au", "Au", "Au", "Au", "Au", "Au", "Au", "Au", "Ga", "Ga", "Ga", "Ga", "Ga", "Ga", "Ga", "Ga", "Au", "Au", "Au", "Au", "Au", "Au", "Au", "Au"], "cartesian_positions_angstrom": [[-2.079, 4.079, -16.05], [-5.719, 9.814, -15.865], [-3.821, 6.824, -15.297], [0.22, 0.61, -15.15], [3.718, 3.93, -15.22], [-0.033, 10.248, -14.941], [-2.602, 13.309, -15.184], [-0.135, 13.403, -14.24], [4.042, 6.409, -14.49], [-0.086, 5.802, -13.995], [-0.019, 3.063, -14.816], [2.135, 9.419, -13.87], [-3.618, 9.432, -14.116], [2.274, 1.795, -13.885], [-1.944, 11.444, -13.354], [-1.971, 7.526, -13.355], [5.811, 3.916, -13.321], [1.891, 11.881, -13.204], [1.883, 4.206, -13.156], [1.981, 7.088, -13.003], [-5.736, 10.96, -13.106], [-1.876, 3.968, -13.238], [3.937, 3.895, -11.645], [-0.099, 11.585, -11.619], [-0.162, 7.697, -11.62], [7.615, 3.871, -11.614], [-3.765, 11.55, -11.617], [-3.809, 7.755, -11.593], [4.041, 7.712, -11.533], [-0.022, 3.937, -11.502], [3.87, 1.942, -10.28], [-0.013, 9.639, -10.274], [-0.015, 13.506, -10.228], [3.857, 5.782, -10.199], [-3.829, 9.655, -10.191], [3.851, 9.666, -10.235], [0.006, 1.943, -10.248], [-0.017, 5.839, -10.143], [-1.942, 13.497, -8.868], [1.949, 1.932, -8.896], [1.91, 9.643, -8.889], [-5.783, 9.643, -8.87], [-1.911, 9.639, -8.845], [5.793, 5.788, -8.85], [1.933, 5.797, -8.833], [-1.951, 5.804, -8.818], [-5.78, 11.573, -7.51], [1.917, 11.565, -7.509], [-1.925, 11.572, -7.495], [1.932, 3.849, -7.504], [5.782, 3.856, -7.494], [1.932, 7.73, -7.493], [-1.927, 3.859, -7.485], [-1.93, 7.725, -7.468], [-0.001, 11.564, -6.133], [0.005, 15.416, -6.136], [3.854, 3.854, -6.133], [3.853, 7.71, -6.127], [-3.868, 7.711, -6.131], [-3.856, 11.561, -6.137], [0.007, 3.854, -6.133], [0.006, 7.708, -6.126], [0.0, 13.488, -4.769], [0.0, 1.927, -4.769], [3.854, 5.781, -4.769], [-3.854, 5.781, -4.769], [-3.854, 9.634, -4.769], [-3.854, 13.488, -4.769], [0.0, 5.781, -4.769], [0.0, 9.634, -4.769], [1.927, 9.634, -3.406], [-5.781, 9.634, -3.406], [-1.927, 13.488, -3.406], [5.781, 5.781, -3.406], [-1.927, 5.781, -3.406], [-1.927, 9.634, -3.406], [1.927, 1.927, -3.406], [1.927, 5.781, -3.406], [1.927, 11.561, -2.044], [-5.781, 11.561, -2.044], [5.781, 3.854, -2.044], [-1.927, 3.854, -2.044], [-1.927, 7.708, -2.044], [-1.927, 11.561, -2.044], [1.927, 3.854, -2.044], [1.927, 7.708, -2.044], [3.854, 7.708, -0.681], [-3.854, 7.708, -0.681], [0.0, 11.561, -0.681], [0.0, 15.415, -0.681], [0.0, 3.854, -0.681], [0.0, 7.708, -0.681], [-3.854, 11.561, -0.681], [3.854, 3.854, -0.681], [-3.854, 5.781, 0.681], [-3.854, 9.634, 0.681], [0.0, 13.488, 0.681], [0.0, 1.927, 0.681], [0.0, 5.781, 0.681], [0.0, 9.634, 0.681], [3.854, 1.927, 0.681], [3.854, 5.781, 0.681], [5.781, 5.781, 2.044], [-1.927, 5.781, 2.044], [1.927, 9.634, 2.044], [-5.781, 9.634, 2.044], [1.927, 1.927, 2.044], [1.927, 5.781, 2.044], [-1.927, 9.634, 2.044], [-1.927, 13.488, 2.044], [-1.927, 3.854, 3.406], [-1.927, 7.708, 3.406], [1.927, 11.561, 3.406], [-5.781, 11.561, 3.406], [1.927, 3.854, 3.406], [1.927, 7.708, 3.406], [-1.927, 11.561, 3.406], [5.781, 3.854, 3.406], [0.0, 15.415, 4.769], [0.0, 3.854, 4.769], [3.854, 7.708, 4.769], [-3.854, 7.708, 4.769], [-3.854, 11.561, 4.769], [3.854, 3.854, 4.769], [0.0, 7.708, 4.769], [0.0, 11.561, 4.769], [0.046, 1.921, 6.129], [0.042, 5.785, 6.116], [3.852, 9.639, 6.125], [-3.86, 9.647, 6.139], [3.846, 1.921, 6.15], [3.861, 5.781, 6.117], [-0.021, 9.633, 6.127], [-0.004, 13.498, 6.131], [5.808, 5.756, 7.434], [1.91, 9.641, 7.469], [-1.896, 5.79, 7.434], [-1.927, 13.467, 7.502], [1.958, 5.78, 7.508], [-5.791, 9.717, 7.503], [-1.939, 9.651, 7.513], [1.941, 1.928, 7.566], [5.776, 3.857, 8.806], [-1.862, 3.852, 8.743], [1.945, 7.723, 8.862], [1.879, 11.6, 8.774], [1.936, 3.882, 8.914], [-1.929, 11.555, 8.915], [-5.763, 11.588, 9.002], [-1.87, 7.687, 8.835], [3.939, 7.698, 10.088], [-3.866, 7.747, 10.016], [7.634, 3.904, 10.271], [-0.027, 3.907, 10.244], [3.892, 3.882, 10.239], [0.036, 7.692, 10.282], [-3.797, 11.576, 10.394], [0.022, 11.668, 10.262], [4.377, 5.834, 11.765], [-0.405, 13.528, 11.889], [-3.836, 9.44, 11.841], [-0.373, 2.044, 11.904], [4.246, 2.052, 11.983], [-0.426, 5.814, 11.876], [0.583, 9.673, 11.75], [5.878, 3.995, 12.856], [2.001, 6.127, 12.646], [3.015, 10.672, 12.235], [-2.928, 4.766, 12.271], [-5.962, 9.28, 13.286], [-1.569, 9.298, 13.102], [1.869, 2.717, 12.845], [-4.13, 11.484, 13.316], [-2.455, 7.012, 13.681], [-6.73, 11.708, 13.794], [-1.084, 4.073, 13.94], [2.419, 8.518, 13.6], [-0.2, 11.431, 13.833], [4.037, 6.297, 14.573], [-1.88, 13.609, 14.541], [1.706, 4.539, 14.67], [0.198, 7.156, 14.548], [-2.537, 10.723, 15.186], [3.052, 1.744, 15.073], [-3.27, 5.074, 15.58], [-5.049, 7.371, 14.88], [-6.912, 9.396, 15.811], [-1.061, 1.548, 15.053], [-0.115, 3.636, 16.403], [-1.674, 6.961, 16.325], [-4.233, 9.286, 16.449], [1.334, 0.35, 16.445], [2.961, 7.12, 16.813], [0.506, 9.534, 15.493], [-1.669, 12.496, 17.061], [4.326, 3.984, 15.712], [0.71, 6.043, 17.143], [-1.307, 9.265, 17.34], [-4.011, 11.683, 17.614], [2.486, 3.283, 17.338], [5.18, 5.971, 17.521], [2.376, 9.568, 17.304], [0.373, 11.346, 18.022], [-1.149, 14.986, 17.119], [-1.751, 4.936, 18.085], [-3.471, 7.576, 18.243], [-5.993, 9.938, 18.516], [0.313, 1.842, 18.292], [2.78, 5.645, 19.09], [0.722, 8.106, 19.192], [-1.797, 11.425, 19.895], [4.648, 2.314, 19.064], [0.174, 5.541, 19.778], [-1.872, 8.819, 19.867], [-4.339, 11.036, 20.168], [2.119, 3.104, 19.901], [4.687, 7.264, 19.794], [2.289, 10.23, 19.802], [0.607, 12.502, 20.426], [6.242, 4.298, 19.563], [-0.434, 3.185, 20.678], [-2.954, 5.966, 20.572], [-4.353, 8.469, 21.039], [0.933, 0.345, 20.713], [2.611, 8.081, 21.41], [0.324, 10.141, 21.546], [-1.285, 13.912, 21.483], [4.207, 4.314, 21.235]]}}, {"contact_face": "(001)", "contact_strains_percent": [4.8, -5.7], "area_angstrom2": 118.8, "formula": "Au65Ga104P64", "electron_barrier_eV": 1.37, "hole_barrier_eV": 0.87, "interface_energy_J_per_m2": 0.54, "k_mesh": [4, 2, 1], "largest_force_eV_per_angstrom": 0.039, "relaxation_settled": true, "thickest_mixed_layer_angstrom": 0.0, "contact_atoms": 97, "contact_atoms_over_3.6_angstrom_from_the_semiconductors": 66, "structure_from_the_learned_potential": {"lattice_angstrom": [[3.854, 7.707, 0.0], [-11.561, 7.707, 0.0], [5.914, -1.241, 38.326]], "species": ["Au", "Au", "Au", "Au", "Au", "Au", "Au", "Ga", "Ga", "Ga", "Ga", "Ga", "Ga", "Ga", "Ga", "Au", "Au", "Au", "Au", "Au", "Au", "Au", "Au", "Ga", "Ga", "Ga", "Ga", "Ga", "Ga", "Ga", "Ga", "P", "P", "P", "P", "P", "P", "P", "P", "Ga", "Ga", "Ga", "Ga", "Ga", "Ga", "Ga", "Ga", "P", "P", "P", "P", "P", "P", "P", "P", "Ga", "Ga", "Ga", "Ga", "Ga", "Ga", "Ga", "Ga", "P", "P", "P", "P", "P", "P", "P", "P", "Ga", "Ga", "Ga", "Ga", "Ga", "Ga", "Ga", "Ga", "P", "P", "P", "P", "P", "P", "P", "P", "Ga", "Ga", "Ga", "Ga", "Ga", "Ga", "Ga", "Ga", "P", "P", "P", "P", "P", "P", "P", "P", "Ga", "Ga", "Ga", "Ga", "Ga", "Ga", "Ga", "Ga", "P", "P", "P", "P", "P", "P", "P", "P", "Ga", "Ga", "Ga", "Ga", "Ga", "Ga", "Ga", "Ga", "P", "P", "P", "P", "P", "P", "P", "P", "Ga", "Ga", "Ga", "Ga", "Ga", "Ga", "Ga", "Ga", "P", "P", "P", "P", "P", "P", "P", "P", "Ga", "Ga", "Ga", "Ga", "Ga", "Ga", "Ga", "Ga", "Au", "Au", "Au", "Au", "Au", "Au", "Au", "Au", "Au", "Au", "Ga", "Ga", "Ga", "Ga", "Ga", "Ga", "Ga", "Ga", "Au", "Au", "Au", "Au", "Au", "Au", "Au", "Au", "Au", "Au", "Au", "Au", "Au", "Au", "Au", "Au", "Ga", "Ga", "Ga", "Ga", "Ga", "Ga", "Ga", "Ga", "Au", "Au", "Au", "Au", "Au", "Au", "Au", "Au", "Au", "Au", "Au", "Au", "Au", "Au", "Au", "Au", "Ga", "Ga", "Ga", "Ga", "Ga", "Ga", "Ga", "Ga", "Au", "Au", "Au", "Au", "Au", "Au", "Au", "Au"], "cartesian_positions_angstrom": [[-6.423, 7.763, -16.096], [-0.522, 3.827, -16.289], [-3.861, 6.055, -15.947], [-9.897, 9.724, -15.538], [-6.272, 13.226, -15.284], [-3.904, 10.92, -15.392], [-0.128, 9.015, -15.138], [-7.459, 15.378, -14.661], [-3.961, 3.824, -14.636], [-1.506, 2.065, -14.691], [0.636, 5.556, -14.088], [-7.526, 5.723, -14.51], [-7.681, 9.53, -14.181], [-1.87, 6.529, -14.422], [-4.113, 8.46, -14.606], [-1.722, 4.208, -13.314], [1.956, 7.659, -13.3], [-9.201, 7.444, -13.236], [-9.452, 11.304, -13.264], [-5.881, 11.274, -13.292], [-6.108, 7.628, -13.239], [-6.049, 3.865, -13.211], [-2.017, 8.61, -13.02], [-11.341, 7.651, -11.736], [-3.872, 3.913, -11.779], [0.164, 3.857, -11.616], [0.068, 7.711, -11.661], [-7.657, 11.496, -11.535], [-4.105, 7.773, -11.657], [-4.095, 11.545, -11.541], [-7.684, 7.691, -11.279], [0.013, 9.686, -10.329], [-7.684, 13.486, -10.259], [0.04, 1.883, -10.306], [-3.857, 5.802, -10.331], [0.003, 5.794, -10.251], [-3.903, 9.623, -10.188], [-7.696, 9.656, -10.066], [-7.733, 5.704, -10.1], [-1.911, 1.938, -8.935], [1.934, 5.812, -8.887], [-1.942, 5.784, -8.913], [-1.904, 9.632, -8.91], [-9.679, 9.641, -8.817], [-5.728, 5.745, -8.858], [-5.825, 13.477, -8.792], [-5.762, 9.626, -8.746], [-1.926, 3.854, -7.539], [1.934, 7.735, -7.525], [-1.919, 7.705, -7.532], [1.91, 3.885, -7.501], [-1.901, 11.533, -7.501], [-9.655, 7.712, -7.467], [-5.77, 7.665, -7.469], [-5.789, 11.564, -7.432], [-7.733, 11.562, -6.116], [3.836, 7.712, -6.122], [-3.833, 7.706, -6.132], [-3.833, 11.566, -6.125], [-7.71, 7.703, -6.125], [-0.013, 3.863, -6.139], [0.004, 7.709, -6.149], [-3.834, 3.848, -6.137], [-7.708, 13.488, -4.769], [0.0, 1.927, -4.769], [-3.854, 9.634, -4.769], [-7.708, 5.781, -4.769], [-7.708, 9.634, -4.769], [0.0, 5.781, -4.769], [0.0, 9.634, -4.769], [-3.854, 5.781, -4.769], [-5.781, 9.634, -3.406], [-5.781, 13.488, -3.406], [-1.927, 5.781, -3.406], [-1.927, 9.634, -3.406], [-5.781, 5.781, -3.406], [-9.634, 9.634, -3.406], [1.927, 5.781, -3.406], [-1.927, 1.927, -3.406], [-5.781, 11.561, -2.044], [-9.634, 7.708, -2.044], [-1.927, 7.708, -2.044], [-1.927, 11.561, -2.044], [-5.781, 7.708, -2.044], [1.927, 3.854, -2.044], [1.927, 7.708, -2.044], [-1.927, 3.854, -2.044], [-3.854, 7.708, -0.681], [-3.854, 11.561, -0.681], [0.0, 3.854, -0.681], [0.0, 7.708, -0.681], [-3.854, 3.854, -0.681], [-7.708, 7.708, -0.681], [-7.708, 11.561, -0.681], [3.854, 7.708, -0.681], [-3.854, 9.634, 0.681], [-7.708, 5.781, 0.681], [0.0, 5.781, 0.681], [0.0, 9.634, 0.681], [-3.854, 5.781, 0.681], [-7.708, 9.634, 0.681], [-7.708, 13.488, 0.681], [0.0, 1.927, 0.681], [-1.927, 5.781, 2.044], [-1.927, 9.634, 2.044], [-9.634, 9.634, 2.044], [1.927, 5.781, 2.044], [-1.927, 1.927, 2.044], [-5.781, 5.781, 2.044], [-5.781, 9.634, 2.044], [-5.781, 13.488, 2.044], [-1.927, 7.708, 3.406], [-1.927, 11.561, 3.406], [1.927, 3.854, 3.406], [1.927, 7.708, 3.406], [-1.927, 3.854, 3.406], [-5.781, 7.708, 3.406], [-5.781, 11.561, 3.406], [-9.634, 7.708, 3.406], [0.0, 3.854, 4.769], [0.0, 7.708, 4.769], [-7.708, 7.708, 4.769], [-7.708, 11.561, 4.769], [3.854, 7.708, 4.769], [-3.854, 3.854, 4.769], [-3.854, 7.708, 4.769], [-3.854, 11.561, 4.769], [0.007, 5.78, 6.141], [0.006, 9.633, 6.132], [-7.71, 9.638, 6.125], [-7.722, 13.486, 6.15], [-0.013, 1.924, 6.129], [-3.854, 5.781, 6.136], [-3.844, 9.633, 6.122], [-7.713, 5.777, 6.13], [-9.644, 9.657, 7.473], [-5.783, 13.456, 7.494], [-5.771, 9.656, 7.465], [-5.786, 5.792, 7.487], [-1.922, 5.782, 7.498], [-1.92, 9.638, 7.486], [-1.928, 1.903, 7.51], [1.918, 5.791, 7.542], [-9.614, 7.709, 8.788], [-5.75, 7.734, 8.868], [-1.936, 3.838, 8.852], [-1.871, 7.716, 8.847], [1.901, 3.849, 8.888], [-1.966, 11.575, 8.854], [-5.806, 11.524, 8.881], [1.906, 7.713, 8.941], [-7.722, 7.844, 10.204], [-11.505, 7.747, 10.202], [-3.877, 3.767, 10.204], [-7.746, 11.42, 10.275], [-3.769, 7.845, 10.237], [-0.032, 3.833, 10.283], [-3.892, 11.464, 10.294], [-0.02, 7.856, 10.384], [-5.672, 6.107, 11.254], [-7.945, 9.582, 12.002], [-7.229, 13.411, 11.767], [-3.043, 5.762, 11.681], [-8.28, 5.827, 11.776], [0.19, 1.922, 11.888], [-0.35, 5.775, 11.922], [-3.39, 9.592, 12.016], [-0.366, 9.825, 12.054], [-5.564, 11.203, 12.859], [1.992, 6.021, 12.53], [-6.084, 4.049, 12.88], [-1.744, 7.749, 13.002], [-1.999, 1.52, 13.223], [-9.763, 7.76, 12.794], [-7.895, 11.553, 13.9], [-5.509, 8.597, 13.221], [-3.29, 4.09, 13.7], [-0.752, 3.814, 13.882], [-7.721, 7.897, 14.4], [-9.894, 9.949, 14.389], [-5.121, 6.182, 14.085], [3.381, 7.434, 14.237], [-0.278, 9.154, 14.854], [-3.556, 11.135, 15.011], [-5.876, 13.352, 14.715], [-0.878, 6.354, 15.085], [-3.414, 8.309, 14.945], [-6.285, 10.152, 15.498], [-9.822, 12.82, 14.996], [-1.072, 1.941, 15.966], [-4.601, 4.134, 15.936], [-7.236, 5.916, 16.266], [-10.17, 7.82, 16.453], [-1.936, 4.463, 16.63], [-4.592, 6.664, 16.673], [-7.622, 8.513, 17.031], [1.34, 2.933, 16.852], [1.06, 7.649, 16.502], [-2.072, 9.682, 16.802], [-5.314, 12.019, 17.026], [-7.975, 13.499, 16.782], [0.726, 5.357, 17.616], [-2.152, 7.032, 17.535], [-4.571, 9.234, 17.6], [-7.711, 11.069, 17.811], [0.434, 10.021, 17.751], [-2.541, 11.89, 18.324], [-5.301, 14.038, 18.789], [3.056, 7.985, 18.307], [-0.605, 3.124, 18.692], [-3.604, 4.975, 18.819], [-6.216, 7.104, 18.676], [-9.459, 9.13, 18.929], [0.11, 7.592, 19.218], [-2.286, 9.27, 19.473], [-5.164, 11.337, 19.548], [-8.141, 13.176, 19.559], [0.571, 5.053, 20.183], [-2.277, 6.807, 20.302], [-4.902, 8.841, 20.218], [-8.243, 10.785, 20.541], [-2.462, 1.964, 20.222], [-5.097, 3.756, 20.583], [-7.356, 5.466, 20.674], [-10.618, 7.633, 20.726], [-1.833, 4.267, 21.125], [-4.755, 6.385, 21.087], [-7.619, 8.014, 21.025], [0.738, 2.487, 21.323], [2.269, 7.436, 21.156], [-0.812, 9.341, 21.958], [-3.264, 11.256, 22.415], [-5.947, 13.075, 21.803]]}, "structure_relaxed_in_r2scan": {"lattice_angstrom": [[3.854, 7.707, 0.0], [-11.561, 7.707, 0.0], [6.035, -1.278, 38.189]], "species": ["Au", "Au", "Au", "Au", "Au", "Au", "Au", "Ga", "Ga", "Ga", "Ga", "Ga", "Ga", "Ga", "Ga", "Au", "Au", "Au", "Au", "Au", "Au", "Au", "Au", "Ga", "Ga", "Ga", "Ga", "Ga", "Ga", "Ga", "Ga", "P", "P", "P", "P", "P", "P", "P", "P", "Ga", "Ga", "Ga", "Ga", "Ga", "Ga", "Ga", "Ga", "P", "P", "P", "P", "P", "P", "P", "P", "Ga", "Ga", "Ga", "Ga", "Ga", "Ga", "Ga", "Ga", "P", "P", "P", "P", "P", "P", "P", "P", "Ga", "Ga", "Ga", "Ga", "Ga", "Ga", "Ga", "Ga", "P", "P", "P", "P", "P", "P", "P", "P", "Ga", "Ga", "Ga", "Ga", "Ga", "Ga", "Ga", "Ga", "P", "P", "P", "P", "P", "P", "P", "P", "Ga", "Ga", "Ga", "Ga", "Ga", "Ga", "Ga", "Ga", "P", "P", "P", "P", "P", "P", "P", "P", "Ga", "Ga", "Ga", "Ga", "Ga", "Ga", "Ga", "Ga", "P", "P", "P", "P", "P", "P", "P", "P", "Ga", "Ga", "Ga", "Ga", "Ga", "Ga", "Ga", "Ga", "P", "P", "P", "P", "P", "P", "P", "P", "Ga", "Ga", "Ga", "Ga", "Ga", "Ga", "Ga", "Ga", "Au", "Au", "Au", "Au", "Au", "Au", "Au", "Au", "Au", "Au", "Ga", "Ga", "Ga", "Ga", "Ga", "Ga", "Ga", "Ga", "Au", "Au", "Au", "Au", "Au", "Au", "Au", "Au", "Au", "Au", "Au", "Au", "Au", "Au", "Au", "Au", "Ga", "Ga", "Ga", "Ga", "Ga", "Ga", "Ga", "Ga", "Au", "Au", "Au", "Au", "Au", "Au", "Au", "Au", "Au", "Au", "Au", "Au", "Au", "Au", "Au", "Au", "Ga", "Ga", "Ga", "Ga", "Ga", "Ga", "Ga", "Ga", "Au", "Au", "Au", "Au", "Au", "Au", "Au", "Au"], "cartesian_positions_angstrom": [[-6.502, 7.805, -16.064], [-0.505, 3.896, -16.075], [-3.896, 6.09, -15.733], [-9.685, 9.87, -15.801], [-6.35, 13.339, -15.201], [-3.883, 10.923, -15.427], [-0.175, 9.02, -15.098], [-7.345, 15.713, -14.645], [-3.985, 3.802, -14.545], [-1.626, 2.096, -14.597], [0.512, 5.46, -13.916], [-7.603, 5.742, -14.541], [-7.653, 9.537, -14.169], [-1.856, 6.646, -14.282], [-4.105, 8.517, -14.54], [-1.761, 4.254, -13.266], [1.98, 7.566, -13.352], [-9.228, 7.385, -13.166], [-9.465, 11.175, -13.293], [-5.8, 11.251, -13.321], [-6.107, 7.554, -13.262], [-6.122, 3.92, -13.212], [-2.022, 8.726, -12.903], [-11.357, 7.665, -11.709], [-3.93, 3.905, -11.768], [0.202, 3.849, -11.601], [0.095, 7.69, -11.678], [-7.622, 11.474, -11.591], [-4.158, 7.78, -11.628], [-4.115, 11.537, -11.484], [-7.658, 7.698, -11.276], [0.021, 9.676, -10.343], [-7.692, 13.461, -10.288], [0.024, 1.889, -10.297], [-3.868, 5.803, -10.328], [0.012, 5.789, -10.246], [-3.902, 9.617, -10.161], [-7.679, 9.664, -10.078], [-7.728, 5.714, -10.088], [-1.916, 1.939, -8.928], [1.941, 5.805, -8.894], [-1.939, 5.78, -8.922], [-1.888, 9.619, -8.915], [-9.671, 9.639, -8.835], [-5.728, 5.743, -8.848], [-5.837, 13.475, -8.811], [-5.773, 9.626, -8.733], [-1.928, 3.857, -7.536], [1.934, 7.73, -7.526], [-1.917, 7.698, -7.531], [1.914, 3.878, -7.504], [-1.898, 11.524, -7.503], [-9.656, 7.711, -7.478], [-5.77, 7.663, -7.46], [-5.787, 11.57, -7.432], [-7.732, 11.56, -6.118], [3.836, 7.713, -6.128], [-3.83, 7.706, -6.132], [-3.83, 11.564, -6.127], [-7.715, 7.701, -6.127], [-0.012, 3.861, -6.143], [0.006, 7.705, -6.151], [-3.834, 3.847, -6.138], [-7.708, 13.488, -4.769], [0.0, 1.927, -4.769], [-3.854, 9.634, -4.769], [-7.708, 5.781, -4.769], [-7.708, 9.634, -4.769], [0.0, 5.781, -4.769], [0.0, 9.634, -4.769], [-3.854, 5.781, -4.769], [-5.781, 9.634, -3.406], [-5.781, 13.488, -3.406], [-1.927, 5.781, -3.406], [-1.927, 9.634, -3.406], [-5.781, 5.781, -3.406], [-9.634, 9.634, -3.406], [1.927, 5.781, -3.406], [-1.927, 1.927, -3.406], [-5.781, 11.561, -2.044], [-9.634, 7.708, -2.044], [-1.927, 7.708, -2.044], [-1.927, 11.561, -2.044], [-5.781, 7.708, -2.044], [1.927, 3.854, -2.044], [1.927, 7.708, -2.044], [-1.927, 3.854, -2.044], [-3.854, 7.708, -0.681], [-3.854, 11.561, -0.681], [0.0, 3.854, -0.681], [0.0, 7.708, -0.681], [-3.854, 3.854, -0.681], [-7.708, 7.708, -0.681], [-7.708, 11.561, -0.681], [3.854, 7.708, -0.681], [-3.854, 9.634, 0.681], [-7.708, 5.781, 0.681], [0.0, 5.781, 0.681], [0.0, 9.634, 0.681], [-3.854, 5.781, 0.681], [-7.708, 9.634, 0.681], [-7.708, 13.488, 0.681], [0.0, 1.927, 0.681], [-1.927, 5.781, 2.044], [-1.927, 9.634, 2.044], [-9.634, 9.634, 2.044], [1.927, 5.781, 2.044], [-1.927, 1.927, 2.044], [-5.781, 5.781, 2.044], [-5.781, 9.634, 2.044], [-5.781, 13.488, 2.044], [-1.927, 7.708, 3.406], [-1.927, 11.561, 3.406], [1.927, 3.854, 3.406], [1.927, 7.708, 3.406], [-1.927, 3.854, 3.406], [-5.781, 7.708, 3.406], [-5.781, 11.561, 3.406], [-9.634, 7.708, 3.406], [0.0, 3.854, 4.769], [0.0, 7.708, 4.769], [-7.708, 7.708, 4.769], [-7.708, 11.561, 4.769], [3.854, 7.708, 4.769], [-3.854, 3.854, 4.769], [-3.854, 7.708, 4.769], [-3.854, 11.561, 4.769], [0.018, 5.781, 6.143], [0.016, 9.635, 6.135], [-7.706, 9.639, 6.127], [-7.717, 13.487, 6.148], [-0.0, 1.927, 6.129], [-3.844, 5.784, 6.136], [-3.84, 9.635, 6.117], [-7.705, 5.781, 6.13], [-9.637, 9.656, 7.486], [-5.779, 13.467, 7.495], [-5.764, 9.666, 7.465], [-5.778, 5.802, 7.494], [-1.91, 5.786, 7.5], [-1.919, 9.646, 7.484], [-1.912, 1.908, 7.515], [1.929, 5.794, 7.552], [-9.587, 7.71, 8.808], [-5.721, 7.748, 8.865], [-1.92, 3.849, 8.859], [-1.863, 7.726, 8.84], [1.897, 3.851, 8.904], [-1.968, 11.585, 8.85], [-5.801, 11.538, 8.88], [1.95, 7.719, 8.946], [-7.676, 7.817, 10.201], [-11.464, 7.747, 10.234], [-3.871, 3.793, 10.18], [-7.739, 11.364, 10.257], [-3.753, 7.765, 10.247], [-0.034, 3.851, 10.306], [-3.891, 11.544, 10.286], [0.008, 7.897, 10.329], [-5.667, 6.084, 11.336], [-7.936, 9.563, 11.996], [-7.214, 13.359, 11.767], [-3.047, 5.721, 11.718], [-8.275, 5.882, 11.795], [0.169, 1.929, 11.9], [-0.337, 5.854, 11.873], [-3.438, 9.612, 11.956], [-0.418, 9.818, 11.974], [-5.454, 11.265, 12.98], [2.004, 6.066, 12.5], [-6.113, 3.993, 12.958], [-1.825, 7.771, 12.933], [-2.103, 1.6, 13.192], [-9.873, 7.753, 12.884], [-7.931, 11.616, 13.789], [-5.369, 8.588, 13.35], [-3.399, 4.049, 13.749], [-0.845, 3.852, 13.748], [-7.725, 7.838, 14.267], [-9.831, 9.982, 14.398], [-5.171, 6.132, 14.175], [3.239, 7.55, 14.241], [-0.504, 9.22, 14.786], [-3.443, 10.966, 15.124], [-6.126, 13.367, 14.808], [-0.979, 6.35, 14.989], [-3.373, 8.18, 15.066], [-6.34, 10.08, 15.378], [-9.924, 12.808, 14.945], [-0.758, 2.127, 15.964], [-4.613, 4.091, 16.068], [-7.357, 5.874, 16.182], [-10.22, 7.924, 16.485], [-1.937, 4.418, 16.581], [-4.616, 6.613, 16.749], [-7.683, 8.433, 16.942], [1.511, 3.146, 16.888], [1.201, 7.619, 15.982], [-2.007, 9.53, 17.018], [-5.265, 11.896, 16.975], [-7.918, 13.455, 16.789], [0.609, 5.575, 17.564], [-2.138, 6.893, 17.558], [-4.741, 9.214, 17.555], [-7.634, 10.977, 17.769], [0.646, 9.778, 17.5], [-2.668, 11.803, 18.306], [-5.422, 14.051, 18.701], [2.832, 7.909, 18.156], [-0.449, 3.122, 18.667], [-3.639, 4.756, 18.774], [-6.311, 7.018, 18.634], [-9.44, 9.14, 18.949], [-0.046, 7.695, 19.327], [-2.495, 9.169, 19.611], [-5.297, 11.387, 19.556], [-8.176, 13.117, 19.466], [0.748, 5.077, 20.119], [-2.312, 6.63, 20.212], [-5.083, 8.852, 20.128], [-8.179, 10.797, 20.604], [-2.49, 2.036, 20.071], [-5.273, 3.726, 20.539], [-7.442, 5.532, 20.606], [-10.684, 7.647, 20.689], [-1.714, 4.24, 21.009], [-4.777, 6.345, 20.966], [-7.552, 8.126, 20.974], [0.793, 2.51, 21.298], [2.217, 7.404, 21.018], [-0.652, 9.403, 21.89], [-3.112, 11.651, 22.584], [-5.983, 13.099, 21.727]]}}], "notes_on_the_results": {"notes": ["the search could add or remove atoms at the chemical potentials given, as if from a reservoir, and the interface energy includes what that gained; had the two crystals been their only source, with pure elements left over, the same cells would give 0.63 J/m², or less if those elements reacted in turn", "the learned potential has this contact's own cell up to 4% from r²SCAN's, so its choice of cells, and the strain energy that the interface energy rests on, are less sure"]}, "run_times": ["structure search with the learned potential PET-MAD, 3 runs (228 to 257 atoms): 1,167 to 1,474 s each on 16 vCPUs (AMD EPYC).", "r²SCAN relaxation in our DFT code, 3 runs (228 to 257 atoms): 529 to 1,697 s each on 60 vCPUs (AMD EPYC, Intel Xeon).", "r²SCAN single point in our DFT code (257 atoms): 929 s on 60 vCPUs (AMD EPYC).", "r²SCAN single point in our DFT code, 2 runs (228 to 233 atoms): 192 to 225 s each on 60 vCPUs (AMD EPYC)."]}